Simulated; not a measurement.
{"material": "amorphous Hf₀.₇Be₀.₃O₁.₇ on 4H-SiC", "family": "amorphous insulators on GaN and silicon carbide", "design": {"channel": "4H-SiC", "host": "Hf", "guest": "Be", "share": 0.3, "nitrogen": 0}, "what": "one periodic stack of amorphous Hf₀.₇Be₀.₃O₁.₇ and 4H-SiC(0001), with two interfaces", "formula": "Be11Hf26C120H24O75Si120", "method": "Quenched from the melt with the learned potential PET-MAD, and partly relaxed in r²SCAN with the channel's inner planes held. The barriers use this stack's line-up, HSE06 edges for the channel, and dielectric-dependent PBE0 edges for the vibrating glass. The channel is two mirrored halves, whose backs are capped with hydrogen and face each other across a gap.", "check_against_measurements": {"summary": "Barriers for holes were compared with 18 photoemission values from three groups, mostly of simple oxides on GaN. A change of insulator within one group's values was 0.63 eV off, against 1.03 eV for predicting no change, but among the metal oxides alone it was hardly better than predicting no change. Barriers for electrons failed the same check (1.6 eV off, no better than no change), and oxynitrides, the interface's own dipole and the other properties are unchecked.", "properties": {"barrier for holes": {"bar": "missed, with an error in a change of 0.63 eV, where 0.5 was allowed and predicting no change gives 1.03", "least_change_taken_as_resolved": "0.65 eV"}}, "failed": {"barrier for electrons": "an error in a change of 1.63 eV, against a bar of 0.50 and 1.60 for predicting no change"}}, "known_limit": "Against 12 measured cases on GaN and SiC, ten of this method's conduction edges were within about 0.8 eV, as often high as low. MgO's was about 3 eV too low, and that of an oxide of Al and Ti 1.5 eV too high. So a change in the barrier for electrons between insulators was no better than predicting none.", "caveats": ["By our own rule, a cell is partly crystallised if its cations' strongest Bragg peak is over half a perfect crystal's. Glassy ones have 0.15 to 0.4 of it, and some lie between.", "The hybrid's gaps of these glasses can miss those of real films by about 2 eV either way. Silica's is 9.9 eV against a measured 8.9 (Afanas'ev and Stesmans, 2000), and MgO's barriers on GaN are 2.3 eV for holes and 0.1 for electrons, against a measured 1.2 and 2.8 (Supardan and colleagues, 2019)."], "against_photoemission": "This very pair wasn't compared. In the check's HfO₂ on 4H-SiC, the insulator's conduction edge over the channel's valence edge is 0.23 eV above one group's measured value, and the barrier for holes is 0.57 eV above one group's measured value. This design may miss by another amount.", "quench_ps": 13.8, "partly_crystallised": false, "strongest_bragg_peak_of_the_cations": 0.299, "barriers_ev": {"electrons": 1.693, "holes": 1.61}, "r2scan_gap_at_one_k_point_ev": 3.019, "largest_force_left_ev_angstrom": 0.056, "structure_from_learned_potential": {"lattice_angstrom": [[9.228, 5.328, 0.0], [-9.228, 5.328, 0.0], [0.0, 0.0, 43.63]], "sites_fractional": [["Si", 0.0044, 0.5047, 0.6291], ["Si", 0.1705, 0.839, 0.6262], ["Si", 0.003, 1.0, 0.6271], ["Si", 0.1658, 0.3305, 0.6298], ["Si", 0.335, 0.6665, 0.6299], ["Si", 0.3411, 0.1699, 0.6271], ["Si", 0.504, 0.5018, 0.6284], ["Si", 0.6673, 0.8353, 0.6286], ["Si", 0.4999, 0.0002, 0.6272], ["Si", 0.673, 0.3404, 0.6285], ["Si", 0.8396, 0.6702, 0.6263], ["Si", 0.836, 0.166, 0.6294], ["C", 0.1707, 0.6696, 0.6146], ["C", 0.3369, 0.0023, 0.6123], ["C", 0.171, 0.1679, 0.6141], ["C", 0.3338, 0.4992, 0.6152], ["C", 0.5003, 0.8331, 0.6141], ["C", 0.5054, 0.3372, 0.6137], ["C", 0.67, 0.6699, 0.6142], ["C", 0.8348, 0.0004, 0.6139], ["C", 0.6694, 0.169, 0.6152], ["C", 0.8378, 0.5021, 0.6131], ["C", 0.0036, 0.8359, 0.6123], ["C", 0.0011, 0.3348, 0.6151], ["Si", 0.1674, 0.6668, 0.5707], ["Si", 0.3338, 0.0003, 0.5697], ["Si", 0.1675, 0.1672, 0.5706], ["Si", 0.333, 0.4997, 0.5711], ["Si", 0.4996, 0.8328, 0.5706], ["Si", 0.501, 0.3342, 0.5703], ["Si", 0.667, 0.6674, 0.5705], ["Si", 0.8332, 1.0, 0.5705], ["Si", 0.6674, 0.1673, 0.5709], ["Si", 0.834, 0.4998, 0.5702], ["Si", 0.0005, 0.8338, 0.5696], ["Si", 1.0, 0.3335, 0.5711], ["C", 0.1667, 0.5, 0.5561], ["C", 0.3333, 0.8333, 0.5561], ["C", 0.1667, 1.0, 0.5561], ["C", 0.3333, 0.3333, 0.5561], ["C", 0.5, 0.6667, 0.5561], ["C", 0.5, 0.1667, 0.5561], ["C", 0.6667, 0.5, 0.5561], ["C", 0.8333, 0.8333, 0.5561], ["C", 0.6667, 1.0, 0.5561], ["C", 0.8333, 0.3333, 0.5561], ["C", 0.0, 0.6667, 0.5561], ["C", 0.0, 0.1667, 0.5561], ["Si", 0.1667, 0.5, 0.5127], ["Si", 0.3333, 0.8333, 0.5127], ["Si", 0.1667, 1.0, 0.5127], ["Si", 0.3333, 0.3333, 0.5127], ["Si", 0.5, 0.6667, 0.5127], ["Si", 0.5, 0.1667, 0.5127], ["Si", 0.6667, 0.5, 0.5127], ["Si", 0.8333, 0.8333, 0.5127], ["Si", 0.6667, 1.0, 0.5127], ["Si", 0.8333, 0.3333, 0.5127], ["Si", 0.0, 0.6667, 0.5127], ["Si", 0.0, 0.1667, 0.5127], ["C", 0.1667, 0.6667, 0.4982], ["C", 0.3333, 0.0, 0.4982], ["C", 0.1667, 0.1667, 0.4982], ["C", 0.3333, 0.5, 0.4982], ["C", 0.5, 0.8333, 0.4982], ["C", 0.5, 0.3333, 0.4982], ["C", 0.6667, 0.6667, 0.4982], ["C", 0.8333, 0.0, 0.4982], ["C", 0.6667, 0.1667, 0.4982], ["C", 0.8333, 0.5, 0.4982], ["C", 0.0, 0.8333, 0.4982], ["C", 0.0, 0.3333, 0.4982], ["Si", 0.1667, 0.6667, 0.455], ["Si", 0.3333, 0.0, 0.455], ["Si", 0.1667, 0.1667, 0.455], ["Si", 0.3333, 0.5, 0.455], ["Si", 0.5, 0.8333, 0.455], ["Si", 0.5, 0.3333, 0.455], ["Si", 0.6667, 0.6667, 0.455], ["Si", 0.8333, 0.0, 0.455], ["Si", 0.6667, 0.1667, 0.455], ["Si", 0.8333, 0.5, 0.455], ["Si", 0.0, 0.8333, 0.455], ["Si", 0.0, 0.3333, 0.455], ["C", 1.0, 0.5, 0.4407], ["C", 0.1667, 0.8333, 0.4407], ["C", 0.0, 0.0, 0.4407], ["C", 0.1667, 0.3333, 0.4407], ["C", 0.3333, 0.6667, 0.4407], ["C", 0.3333, 0.1667, 0.4407], ["C", 0.5, 0.5, 0.4407], ["C", 0.6667, 0.8333, 0.4407], ["C", 0.5, 1.0, 0.4407], ["C", 0.6667, 0.3333, 0.4407], ["C", 0.8333, 0.6667, 0.4407], ["C", 0.8333, 0.1667, 0.4407], ["Si", 1.0, 0.5, 0.3973], ["Si", 0.1667, 0.8333, 0.3973], ["Si", 0.0, 0.0, 0.3973], ["Si", 0.1667, 0.3333, 0.3973], ["Si", 0.3333, 0.6667, 0.3973], ["Si", 0.3333, 0.1667, 0.3973], ["Si", 0.5, 0.5, 0.3973], ["Si", 0.6667, 0.8333, 0.3973], ["Si", 0.5, 1.0, 0.3973], ["Si", 0.6667, 0.3333, 0.3973], ["Si", 0.8333, 0.6667, 0.3973], ["Si", 0.8333, 0.1667, 0.3973], ["C", 0.1667, 0.6667, 0.3828], ["C", 0.3333, 0.0, 0.3828], ["C", 0.1667, 0.1667, 0.3828], ["C", 0.3333, 0.5, 0.3828], ["C", 0.5, 0.8333, 0.3828], ["C", 0.5, 0.3333, 0.3828], ["C", 0.6667, 0.6667, 0.3828], ["C", 0.8333, 0.0, 0.3828], ["C", 0.6667, 0.1667, 0.3828], ["C", 0.8333, 0.5, 0.3828], ["C", 0.0, 0.8333, 0.3828], ["C", 0.0, 0.3333, 0.3828], ["H", 0.1667, 0.6667, 0.3583], ["H", 0.3333, 0.0, 0.3583], ["H", 0.1667, 0.1667, 0.3583], ["H", 0.3333, 0.5, 0.3583], ["H", 0.5, 0.8333, 0.3583], ["H", 0.5, 0.3333, 0.3583], ["H", 0.6667, 0.6667, 0.3583], ["H", 0.8333, 0.0, 0.3583], ["H", 0.6667, 0.1667, 0.3583], ["H", 0.8333, 0.5, 0.3583], ["H", 0.0, 0.8333, 0.3583], ["H", 0.0, 0.3333, 0.3583], ["Si", 0.9917, 0.4982, 0.9985], ["Si", 0.1629, 0.8342, 0.9984], ["Si", 0.9941, 0.9995, 0.9997], ["Si", 0.1609, 0.3313, 0.0006], ["Si", 0.3292, 0.6633, 0.0009], ["Si", 0.3269, 0.1651, 0.9986], ["Si", 0.4954, 0.4983, 0.0022], ["Si", 0.6626, 0.8323, 0.001], ["Si", 0.4949, 0.9986, 0.9991], ["Si", 0.6621, 0.3386, 0.9994], ["Si", 0.8265, 0.6677, 0.0001], ["Si", 0.8302, 0.168, 0.0012], ["C", 0.1616, 0.6659, 0.0129], ["C", 0.3293, 0.0003, 0.0135], ["C", 0.1618, 0.1646, 0.0142], ["C", 0.3282, 0.4969, 0.0149], ["C", 0.496, 0.833, 0.0146], ["C", 0.494, 0.3301, 0.0144], ["C", 0.6614, 0.6657, 0.0155], ["C", 0.8298, 0.0003, 0.0147], ["C", 0.6622, 0.1691, 0.013], ["C", 0.8284, 0.5019, 0.0144], ["C", 0.9956, 0.8333, 0.0134], ["C", 0.997, 0.3346, 0.0147], ["Si", 0.1655, 0.6667, 0.057], ["Si", 0.3326, 0.0001, 0.0572], ["Si", 0.1659, 0.166, 0.0576], ["Si", 0.3324, 0.4994, 0.0581], ["Si", 0.4993, 0.8334, 0.0578], ["Si", 0.499, 0.3322, 0.0578], ["Si", 0.666, 0.6665, 0.0583], ["Si", 0.8331, 0.0002, 0.0579], ["Si", 0.6657, 0.1673, 0.0573], ["Si", 0.8326, 0.5004, 0.0575], ["Si", 0.9994, 0.8333, 0.0573], ["Si", 0.9998, 0.3339, 0.0578], ["C", 0.1667, 0.5, 0.072], ["C", 0.3333, 0.8333, 0.072], ["C", 0.1667, 1.0, 0.072], ["C", 0.3333, 0.3333, 0.072], ["C", 0.5, 0.6667, 0.072], ["C", 0.5, 0.1667, 0.072], ["C", 0.6667, 0.5, 0.072], ["C", 0.8333, 0.8333, 0.072], ["C", 0.6667, 1.0, 0.072], ["C", 0.8333, 0.3333, 0.072], ["C", 0.0, 0.6667, 0.072], ["C", 0.0, 0.1667, 0.072], ["Si", 0.1667, 0.5, 0.1154], ["Si", 0.3333, 0.8333, 0.1154], ["Si", 0.1667, 1.0, 0.1154], ["Si", 0.3333, 0.3333, 0.1154], ["Si", 0.5, 0.6667, 0.1154], ["Si", 0.5, 0.1667, 0.1154], ["Si", 0.6667, 0.5, 0.1154], ["Si", 0.8333, 0.8333, 0.1154], ["Si", 0.6667, 1.0, 0.1154], ["Si", 0.8333, 0.3333, 0.1154], ["Si", 0.0, 0.6667, 0.1154], ["Si", 0.0, 0.1667, 0.1154], ["C", 0.1667, 0.6667, 0.1299], ["C", 0.3333, 0.0, 0.1299], ["C", 0.1667, 0.1667, 0.1299], ["C", 0.3333, 0.5, 0.1299], ["C", 0.5, 0.8333, 0.1299], ["C", 0.5, 0.3333, 0.1299], ["C", 0.6667, 0.6667, 0.1299], ["C", 0.8333, 0.0, 0.1299], ["C", 0.6667, 0.1667, 0.1299], ["C", 0.8333, 0.5, 0.1299], ["C", 0.0, 0.8333, 0.1299], ["C", 0.0, 0.3333, 0.1299], ["Si", 0.1667, 0.6667, 0.1731], ["Si", 0.3333, 0.0, 0.1731], ["Si", 0.1667, 0.1667, 0.1731], ["Si", 0.3333, 0.5, 0.1731], ["Si", 0.5, 0.8333, 0.1731], ["Si", 0.5, 0.3333, 0.1731], ["Si", 0.6667, 0.6667, 0.1731], ["Si", 0.8333, 0.0, 0.1731], ["Si", 0.6667, 0.1667, 0.1731], ["Si", 0.8333, 0.5, 0.1731], ["Si", 0.0, 0.8333, 0.1731], ["Si", 0.0, 0.3333, 0.1731], ["C", 1.0, 0.5, 0.1874], ["C", 0.1667, 0.8333, 0.1874], ["C", 0.0, 0.0, 0.1874], ["C", 0.1667, 0.3333, 0.1874], ["C", 0.3333, 0.6667, 0.1874], ["C", 0.3333, 0.1667, 0.1874], ["C", 0.5, 0.5, 0.1874], ["C", 0.6667, 0.8333, 0.1874], ["C", 0.5, 1.0, 0.1874], ["C", 0.6667, 0.3333, 0.1874], ["C", 0.8333, 0.6667, 0.1874], ["C", 0.8333, 0.1667, 0.1874], ["Si", 1.0, 0.5, 0.2308], ["Si", 0.1667, 0.8333, 0.2308], ["Si", 0.0, 0.0, 0.2308], ["Si", 0.1667, 0.3333, 0.2308], ["Si", 0.3333, 0.6667, 0.2308], ["Si", 0.3333, 0.1667, 0.2308], ["Si", 0.5, 0.5, 0.2308], ["Si", 0.6667, 0.8333, 0.2308], ["Si", 0.5, 1.0, 0.2308], ["Si", 0.6667, 0.3333, 0.2308], ["Si", 0.8333, 0.6667, 0.2308], ["Si", 0.8333, 0.1667, 0.2308], ["C", 0.1667, 0.6667, 0.2453], ["C", 0.3333, 0.0, 0.2453], ["C", 0.1667, 0.1667, 0.2453], ["C", 0.3333, 0.5, 0.2453], ["C", 0.5, 0.8333, 0.2453], ["C", 0.5, 0.3333, 0.2453], ["C", 0.6667, 0.6667, 0.2453], ["C", 0.8333, 0.0, 0.2453], ["C", 0.6667, 0.1667, 0.2453], ["C", 0.8333, 0.5, 0.2453], ["C", 0.0, 0.8333, 0.2453], ["C", 0.0, 0.3333, 0.2453], ["H", 0.1667, 0.6667, 0.2698], ["H", 0.3333, 0.0, 0.2698], ["H", 0.1667, 0.1667, 0.2698], ["H", 0.3333, 0.5, 0.2698], ["H", 0.5, 0.8333, 0.2698], ["H", 0.5, 0.3333, 0.2698], ["H", 0.6667, 0.6667, 0.2698], ["H", 0.8333, 0.0, 0.2698], ["H", 0.6667, 0.1667, 0.2698], ["H", 0.8333, 0.5, 0.2698], ["H", 0.0, 0.8333, 0.2698], ["H", 0.0, 0.3333, 0.2698], ["O", 0.4358, 0.6484, 0.8042], ["O", 0.8553, 0.9971, 0.9061], ["O", 0.8323, 0.1444, 0.6672], ["Hf", 0.3375, 0.3532, 0.9339], ["O", 0.0296, 0.4242, 0.7253], ["O", 0.5812, 0.8157, 0.9103], ["O", 0.6641, 0.3646, 0.9611], ["Hf", 0.9372, 0.9273, 0.8594], ["O", 0.8639, 0.829, 0.8167], ["O", 0.4196, 0.3192, 0.8955], ["O", 0.3351, 0.6535, 0.9636], ["O", 0.3566, 0.0444, 0.7122], ["Hf", 0.6744, 0.3699, 0.8112], ["O", 0.9608, 0.8433, 0.9045], ["O", 0.1642, 0.8485, 0.961], ["O", 0.8288, 0.0415, 0.7216], ["O", 0.8613, 0.6697, 0.6634], ["O", 0.3352, 0.6608, 0.6679], ["O", 0.5149, 0.509, 0.6657], ["Hf", 0.7415, 0.5544, 0.7463], ["O", 0.9885, 0.0014, 0.9612], ["Hf", 0.6281, 0.4324, 0.8795], ["Hf", 0.2497, 0.302, 0.8647], ["O", 0.6505, 0.179, 0.7151], ["O", 0.3614, 0.0078, 0.8225], ["Hf", 0.9064, 0.2629, 0.828], ["Be", 0.2795, 0.3785, 0.7399], ["O", 0.6963, 0.7989, 0.8601], ["O", 0.6934, 0.7023, 0.7237], ["Be", 0.3857, 0.0635, 0.7876], ["Hf", 0.6538, 0.0153, 0.6971], ["O", 0.3372, 0.5139, 0.7169], ["Hf", 0.6442, 0.6919, 0.8197], ["O", 0.8486, 0.0742, 0.8497], ["Be", 0.3316, 0.9985, 0.6776], ["O", 0.2715, 0.9871, 0.896], ["Hf", 0.5245, 0.6536, 0.6961], ["O", 0.4899, 0.239, 0.7859], ["Be", 0.5311, 0.1023, 0.8376], ["O", 0.2432, 0.6289, 0.7554], ["O", 0.0995, 0.3693, 0.8561], ["Hf", 0.8071, 0.332, 0.9321], ["Hf", 0.0232, 0.4908, 0.7682], ["O", 0.4867, 0.9862, 0.9618], ["Hf", 0.832, 0.8982, 0.7529], ["O", 0.5377, 0.3866, 0.7321], ["Hf", 0.021, 0.1415, 0.6959], ["O", 0.3415, 0.3943, 0.7721], ["O", 0.3637, 0.1615, 0.6642], ["Hf", 0.4471, 0.7799, 0.7674], ["O", 0.3835, 0.4201, 0.8335], ["O", 0.966, 0.4809, 0.9621], ["O", 0.5005, 0.966, 0.8608], ["Be", 0.3631, 0.4773, 0.8025], ["O", 0.1433, 0.3072, 0.6668], ["O", 0.7097, 0.1476, 0.9075], ["O", 0.1609, 0.3226, 0.9626], ["Hf", 0.5214, 0.2448, 0.7012], ["Hf", 0.1462, 0.523, 0.8891], ["Be", 0.028, 0.6012, 0.8293], ["O", 0.4128, 0.9424, 0.7665], ["O", 0.0091, 0.0275, 0.776], ["Hf", 0.7571, 0.7882, 0.927], ["O", 0.0017, 0.5209, 0.6668], ["O", 0.8773, 0.578, 0.7117], ["O", 0.8015, 0.4504, 0.8994], ["O", 0.0202, 0.9573, 0.7201], ["Hf", 0.9774, 0.1674, 0.9328], ["O", 0.3145, 0.1693, 0.9604], ["Hf", 0.2729, 0.8749, 0.8604], ["O", 0.4867, 0.9991, 0.6653], ["Hf", 0.054, 0.8611, 0.7963], ["O", 0.1703, 0.7721, 0.7198], ["O", 0.6618, 0.8382, 0.7801], ["O", 0.6494, 0.8353, 0.6666], ["Hf", 0.1471, 0.9744, 0.929], ["Be", 0.1322, 0.0757, 0.7503], ["O", 0.1494, 0.65, 0.8532], ["O", 0.6202, 0.521, 0.7861], ["O", 0.6463, 0.5755, 0.9157], ["Be", 0.471, 0.3636, 0.7707], ["O", 0.0203, 0.3333, 0.7904], ["Be", 0.849, 0.5112, 0.6783], ["O", 0.0782, 0.8513, 0.8432], ["O", 0.5696, 0.2627, 0.8514], ["O", 0.0034, 0.9922, 0.6646], ["O", 0.1144, 0.1109, 0.8493], ["O", 0.2906, 0.4675, 0.9019], ["Hf", 0.4269, 0.8139, 0.9351], ["O", 0.4994, 0.487, 0.9643], ["O", 0.2753, 0.737, 0.9031], ["O", 0.9967, 0.3499, 0.9138], ["Hf", 0.6791, 0.9868, 0.8796], ["O", 0.6897, 0.3658, 0.6667], ["O", 0.1543, 0.173, 0.9135], ["Hf", 0.1935, 0.5919, 0.7077], ["O", 0.5169, 0.8244, 0.7213], ["O", 0.81, 0.4356, 0.7704], ["Be", 0.2954, 0.9375, 0.7407], ["O", 0.6659, 0.8298, 0.9639], ["O", 0.1746, 0.22, 0.7291], ["Be", 0.6603, 0.5178, 0.9496], ["O", 0.0641, 0.6725, 0.7964], ["O", 0.6931, 0.5454, 0.8413], ["O", 0.2222, 0.0012, 0.7658], ["O", 0.8917, 0.4467, 0.8312], ["O", 0.1814, 0.8653, 0.6642], ["O", 0.6919, 0.1794, 0.8169], ["Hf", 0.0161, 0.7932, 0.6976], ["O", 0.9013, 0.7497, 0.7619], ["O", 0.7994, 0.6631, 0.9625], ["O", 0.8373, 0.1746, 0.9636]]}, "structure_after_r2scan": {"lattice_angstrom": [[9.228, 5.328, 0.0], [-9.228, 5.328, 0.0], [0.0, 0.0, 43.63]], "sites_fractional": [["Si", 0.0059, 0.5034, 0.6289], ["Si", 0.1716, 0.8377, 0.6264], ["Si", 0.0041, 0.9994, 0.6272], ["Si", 0.1673, 0.33, 0.6298], ["Si", 0.3366, 0.6654, 0.6298], ["Si", 0.3419, 0.1685, 0.6273], ["Si", 0.5051, 0.5004, 0.6282], ["Si", 0.6687, 0.834, 0.6284], ["Si", 0.502, 0.9997, 0.6273], ["Si", 0.6742, 0.3392, 0.6283], ["Si", 0.8409, 0.6692, 0.6266], ["Si", 0.8374, 0.1649, 0.6293], ["C", 0.1721, 0.6689, 0.6145], ["C", 0.338, 0.0013, 0.6124], ["C", 0.1722, 0.1672, 0.6142], ["C", 0.3352, 0.4984, 0.6151], ["C", 0.5017, 0.8325, 0.6141], ["C", 0.5061, 0.3357, 0.6136], ["C", 0.6714, 0.6688, 0.6142], ["C", 0.8361, 0.9995, 0.6138], ["C", 0.6709, 0.1683, 0.6151], ["C", 0.8389, 0.5015, 0.613], ["C", 0.0046, 0.8351, 0.6125], ["C", 0.0025, 0.3339, 0.615], ["Si", 0.1677, 0.6668, 0.5708], ["Si", 0.334, 0.0, 0.5698], ["Si", 0.1678, 0.167, 0.5707], ["Si", 0.3331, 0.4994, 0.5712], ["Si", 0.4998, 0.8327, 0.5707], ["Si", 0.501, 0.3338, 0.5704], ["Si", 0.6674, 0.6673, 0.5706], ["Si", 0.8335, 0.9997, 0.5706], ["Si", 0.6677, 0.1672, 0.5709], ["Si", 0.8341, 0.4998, 0.5702], ["Si", 0.0007, 0.8337, 0.5698], ["Si", 0.0001, 0.3333, 0.5711], ["C", 0.1667, 0.5, 0.5561], ["C", 0.3333, 0.8333, 0.5561], ["C", 0.1667, 1.0, 0.5561], ["C", 0.3333, 0.3333, 0.5561], ["C", 0.5, 0.6667, 0.5561], ["C", 0.5, 0.1667, 0.5561], ["C", 0.6667, 0.5, 0.5561], ["C", 0.8333, 0.8333, 0.5561], ["C", 0.6667, 1.0, 0.5561], ["C", 0.8333, 0.3333, 0.5561], ["C", 0.0, 0.6667, 0.5561], ["C", 0.0, 0.1667, 0.5561], ["Si", 0.1667, 0.5, 0.5127], ["Si", 0.3333, 0.8333, 0.5127], ["Si", 0.1667, 1.0, 0.5127], ["Si", 0.3333, 0.3333, 0.5127], ["Si", 0.5, 0.6667, 0.5127], ["Si", 0.5, 0.1667, 0.5127], ["Si", 0.6667, 0.5, 0.5127], ["Si", 0.8333, 0.8333, 0.5127], ["Si", 0.6667, 1.0, 0.5127], ["Si", 0.8333, 0.3333, 0.5127], ["Si", 0.0, 0.6667, 0.5127], ["Si", 0.0, 0.1667, 0.5127], ["C", 0.1667, 0.6667, 0.4982], ["C", 0.3333, 0.0, 0.4982], ["C", 0.1667, 0.1667, 0.4982], ["C", 0.3333, 0.5, 0.4982], ["C", 0.5, 0.8333, 0.4982], ["C", 0.5, 0.3333, 0.4982], ["C", 0.6667, 0.6667, 0.4982], ["C", 0.8333, 0.0, 0.4982], ["C", 0.6667, 0.1667, 0.4982], ["C", 0.8333, 0.5, 0.4982], ["C", 0.0, 0.8333, 0.4982], ["C", 0.0, 0.3333, 0.4982], ["Si", 0.1667, 0.6667, 0.455], ["Si", 0.3333, 0.0, 0.455], ["Si", 0.1667, 0.1667, 0.455], ["Si", 0.3333, 0.5, 0.455], ["Si", 0.5, 0.8333, 0.455], ["Si", 0.5, 0.3333, 0.455], ["Si", 0.6667, 0.6667, 0.455], ["Si", 0.8333, 0.0, 0.455], ["Si", 0.6667, 0.1667, 0.455], ["Si", 0.8333, 0.5, 0.455], ["Si", 0.0, 0.8333, 0.455], ["Si", 0.0, 0.3333, 0.455], ["C", 1.0, 0.5, 0.4407], ["C", 0.1667, 0.8333, 0.4407], ["C", 0.0, 0.0, 0.4407], ["C", 0.1667, 0.3333, 0.4407], ["C", 0.3333, 0.6667, 0.4407], ["C", 0.3333, 0.1667, 0.4407], ["C", 0.5, 0.5, 0.4407], ["C", 0.6667, 0.8333, 0.4407], ["C", 0.5, 1.0, 0.4407], ["C", 0.6667, 0.3333, 0.4407], ["C", 0.8333, 0.6667, 0.4407], ["C", 0.8333, 0.1667, 0.4407], ["Si", 1.0, 0.5, 0.3973], ["Si", 0.1667, 0.8333, 0.3973], ["Si", 0.0, 0.0, 0.3973], ["Si", 0.1667, 0.3333, 0.3973], ["Si", 0.3333, 0.6667, 0.3973], ["Si", 0.3333, 0.1667, 0.3973], ["Si", 0.5, 0.5, 0.3973], ["Si", 0.6667, 0.8333, 0.3973], ["Si", 0.5, 1.0, 0.3973], ["Si", 0.6667, 0.3333, 0.3973], ["Si", 0.8333, 0.6667, 0.3973], ["Si", 0.8333, 0.1667, 0.3973], ["C", 0.1667, 0.6667, 0.3828], ["C", 0.3333, 0.0, 0.3828], ["C", 0.1667, 0.1667, 0.3828], ["C", 0.3333, 0.5, 0.3828], ["C", 0.5, 0.8333, 0.3828], ["C", 0.5, 0.3333, 0.3828], ["C", 0.6667, 0.6667, 0.3828], ["C", 0.8333, 0.0, 0.3828], ["C", 0.6667, 0.1667, 0.3828], ["C", 0.8333, 0.5, 0.3828], ["C", 0.0, 0.8333, 0.3828], ["C", 0.0, 0.3333, 0.3828], ["H", 0.1667, 0.6667, 0.3583], ["H", 0.3333, 0.0, 0.3583], ["H", 0.1667, 0.1667, 0.3583], ["H", 0.3333, 0.5, 0.3583], ["H", 0.5, 0.8333, 0.3583], ["H", 0.5, 0.3333, 0.3583], ["H", 0.6667, 0.6667, 0.3583], ["H", 0.8333, 0.0, 0.3583], ["H", 0.6667, 0.1667, 0.3583], ["H", 0.8333, 0.5, 0.3583], ["H", 0.0, 0.8333, 0.3583], ["H", 0.0, 0.3333, 0.3583], ["Si", 0.9927, 0.499, 0.9993], ["Si", 0.1631, 0.8336, 0.9985], ["Si", 0.9927, 0.998, 0.9989], ["Si", 0.1607, 0.33, 0.0001], ["Si", 0.3291, 0.6622, 0.0007], ["Si", 0.3268, 0.1636, 0.9987], ["Si", 0.4959, 0.4974, 0.0021], ["Si", 0.6612, 0.8308, 0.0008], ["Si", 0.4958, 0.9979, 0.999], ["Si", 0.6629, 0.3373, 0.9997], ["Si", 0.8269, 0.6662, 0.0008], ["Si", 0.8317, 0.1681, 0.0012], ["C", 0.1625, 0.666, 0.0131], ["C", 0.3303, 0.9996, 0.0134], ["C", 0.1608, 0.163, 0.0138], ["C", 0.3285, 0.4959, 0.0146], ["C", 0.4957, 0.832, 0.0146], ["C", 0.4943, 0.3293, 0.0144], ["C", 0.6615, 0.6653, 0.0155], ["C", 0.829, 0.9991, 0.0143], ["C", 0.663, 0.168, 0.013], ["C", 0.8287, 0.5009, 0.0149], ["C", 0.9958, 0.833, 0.0133], ["C", 0.9979, 0.3346, 0.0147], ["Si", 0.1657, 0.6667, 0.0571], ["Si", 0.3329, 0.0, 0.0571], ["Si", 0.1654, 0.1655, 0.0573], ["Si", 0.3323, 0.499, 0.0579], ["Si", 0.4992, 0.8332, 0.0577], ["Si", 0.4989, 0.3319, 0.0577], ["Si", 0.6657, 0.6663, 0.0582], ["Si", 0.833, 0.9998, 0.0576], ["Si", 0.6657, 0.1671, 0.0572], ["Si", 0.8325, 0.5001, 0.0577], ["Si", 0.9994, 0.8334, 0.0572], ["Si", 0.0001, 0.3339, 0.0577], ["C", 0.1667, 0.5, 0.072], ["C", 0.3333, 0.8333, 0.072], ["C", 0.1667, 1.0, 0.072], ["C", 0.3333, 0.3333, 0.072], ["C", 0.5, 0.6667, 0.072], ["C", 0.5, 0.1667, 0.072], ["C", 0.6667, 0.5, 0.072], ["C", 0.8333, 0.8333, 0.072], ["C", 0.6667, 1.0, 0.072], ["C", 0.8333, 0.3333, 0.072], ["C", 0.0, 0.6667, 0.072], ["C", 0.0, 0.1667, 0.072], ["Si", 0.1667, 0.5, 0.1154], ["Si", 0.3333, 0.8333, 0.1154], ["Si", 0.1667, 1.0, 0.1154], ["Si", 0.3333, 0.3333, 0.1154], ["Si", 0.5, 0.6667, 0.1154], ["Si", 0.5, 0.1667, 0.1154], ["Si", 0.6667, 0.5, 0.1154], ["Si", 0.8333, 0.8333, 0.1154], ["Si", 0.6667, 1.0, 0.1154], ["Si", 0.8333, 0.3333, 0.1154], ["Si", 0.0, 0.6667, 0.1154], ["Si", 0.0, 0.1667, 0.1154], ["C", 0.1667, 0.6667, 0.1299], ["C", 0.3333, 0.0, 0.1299], ["C", 0.1667, 0.1667, 0.1299], ["C", 0.3333, 0.5, 0.1299], ["C", 0.5, 0.8333, 0.1299], ["C", 0.5, 0.3333, 0.1299], ["C", 0.6667, 0.6667, 0.1299], ["C", 0.8333, 0.0, 0.1299], ["C", 0.6667, 0.1667, 0.1299], ["C", 0.8333, 0.5, 0.1299], ["C", 0.0, 0.8333, 0.1299], ["C", 0.0, 0.3333, 0.1299], ["Si", 0.1667, 0.6667, 0.1731], ["Si", 0.3333, 0.0, 0.1731], ["Si", 0.1667, 0.1667, 0.1731], ["Si", 0.3333, 0.5, 0.1731], ["Si", 0.5, 0.8333, 0.1731], ["Si", 0.5, 0.3333, 0.1731], ["Si", 0.6667, 0.6667, 0.1731], ["Si", 0.8333, 0.0, 0.1731], ["Si", 0.6667, 0.1667, 0.1731], ["Si", 0.8333, 0.5, 0.1731], ["Si", 0.0, 0.8333, 0.1731], ["Si", 0.0, 0.3333, 0.1731], ["C", 1.0, 0.5, 0.1874], ["C", 0.1667, 0.8333, 0.1874], ["C", 0.0, 0.0, 0.1874], ["C", 0.1667, 0.3333, 0.1874], ["C", 0.3333, 0.6667, 0.1874], ["C", 0.3333, 0.1667, 0.1874], ["C", 0.5, 0.5, 0.1874], ["C", 0.6667, 0.8333, 0.1874], ["C", 0.5, 1.0, 0.1874], ["C", 0.6667, 0.3333, 0.1874], ["C", 0.8333, 0.6667, 0.1874], ["C", 0.8333, 0.1667, 0.1874], ["Si", 1.0, 0.5, 0.2308], ["Si", 0.1667, 0.8333, 0.2308], ["Si", 0.0, 0.0, 0.2308], ["Si", 0.1667, 0.3333, 0.2308], ["Si", 0.3333, 0.6667, 0.2308], ["Si", 0.3333, 0.1667, 0.2308], ["Si", 0.5, 0.5, 0.2308], ["Si", 0.6667, 0.8333, 0.2308], ["Si", 0.5, 1.0, 0.2308], ["Si", 0.6667, 0.3333, 0.2308], ["Si", 0.8333, 0.6667, 0.2308], ["Si", 0.8333, 0.1667, 0.2308], ["C", 0.1667, 0.6667, 0.2453], ["C", 0.3333, 0.0, 0.2453], ["C", 0.1667, 0.1667, 0.2453], ["C", 0.3333, 0.5, 0.2453], ["C", 0.5, 0.8333, 0.2453], ["C", 0.5, 0.3333, 0.2453], ["C", 0.6667, 0.6667, 0.2453], ["C", 0.8333, 0.0, 0.2453], ["C", 0.6667, 0.1667, 0.2453], ["C", 0.8333, 0.5, 0.2453], ["C", 0.0, 0.8333, 0.2453], ["C", 0.0, 0.3333, 0.2453], ["H", 0.1667, 0.6667, 0.2698], ["H", 0.3333, 0.0, 0.2698], ["H", 0.1667, 0.1667, 0.2698], ["H", 0.3333, 0.5, 0.2698], ["H", 0.5, 0.8333, 0.2698], ["H", 0.5, 0.3333, 0.2698], ["H", 0.6667, 0.6667, 0.2698], ["H", 0.8333, 0.0, 0.2698], ["H", 0.6667, 0.1667, 0.2698], ["H", 0.8333, 0.5, 0.2698], ["H", 0.0, 0.8333, 0.2698], ["H", 0.0, 0.3333, 0.2698], ["O", 0.4442, 0.6402, 0.8033], ["O", 0.8706, 0.983, 0.9028], ["O", 0.834, 0.1433, 0.667], ["Hf", 0.3357, 0.3484, 0.9347], ["O", 0.0376, 0.4173, 0.7251], ["O", 0.5987, 0.8148, 0.9092], ["O", 0.6676, 0.3625, 0.9612], ["Hf", 0.9492, 0.9194, 0.859], ["O", 0.8747, 0.8212, 0.8161], ["O", 0.4213, 0.3114, 0.8966], ["O", 0.3372, 0.6533, 0.9634], ["O", 0.3616, 0.0393, 0.7122], ["Hf", 0.6877, 0.3682, 0.8119], ["O", 0.9686, 0.8291, 0.9052], ["O", 0.1631, 0.848, 0.9613], ["O", 0.8355, 0.0376, 0.7214], ["O", 0.864, 0.6671, 0.6637], ["O", 0.3383, 0.6583, 0.6678], ["O", 0.5172, 0.5059, 0.6654], ["Hf", 0.7493, 0.5484, 0.7463], ["O", 0.9804, 0.9952, 0.9601], ["Hf", 0.6258, 0.4296, 0.8791], ["Hf", 0.2567, 0.2946, 0.8653], ["O", 0.6563, 0.1756, 0.715], ["O", 0.3793, 0.003, 0.8229], ["Hf", 0.9213, 0.2624, 0.8288], ["Be", 0.2921, 0.3743, 0.7399], ["O", 0.701, 0.7958, 0.8579], ["O", 0.7021, 0.6979, 0.7234], ["Be", 0.4006, 0.0586, 0.7881], ["Hf", 0.6608, 0.0129, 0.6969], ["O", 0.3478, 0.5113, 0.7173], ["Hf", 0.6539, 0.6872, 0.8183], ["O", 0.8638, 0.0681, 0.8477], ["Be", 0.3351, 0.9963, 0.6775], ["O", 0.274, 0.9845, 0.8962], ["Hf", 0.5337, 0.6513, 0.696], ["O", 0.5029, 0.2333, 0.7861], ["Be", 0.5435, 0.1035, 0.839], ["O", 0.2511, 0.6239, 0.7551], ["O", 0.1062, 0.362, 0.8578], ["Hf", 0.8214, 0.3393, 0.9333], ["Hf", 0.0321, 0.4843, 0.7681], ["O", 0.493, 0.9859, 0.9615], ["Hf", 0.842, 0.8948, 0.7525], ["O", 0.5453, 0.3805, 0.7321], ["Hf", 0.0283, 0.1421, 0.6961], ["O", 0.3517, 0.3854, 0.7723], ["O", 0.3655, 0.1587, 0.6644], ["Hf", 0.4555, 0.7745, 0.7668], ["O", 0.3923, 0.4154, 0.8342], ["O", 0.9681, 0.4878, 0.9628], ["O", 0.5169, 0.9778, 0.8646], ["Be", 0.3731, 0.4693, 0.8025], ["O", 0.1474, 0.3086, 0.667], ["O", 0.7702, 0.1507, 0.908], ["O", 0.1607, 0.3198, 0.9622], ["Hf", 0.5267, 0.2399, 0.7007], ["Hf", 0.1663, 0.5279, 0.8897], ["Be", 0.044, 0.6014, 0.8293], ["O", 0.4223, 0.9376, 0.7663], ["O", 0.0181, 0.0221, 0.7756], ["Hf", 0.7689, 0.7851, 0.9278], ["O", 0.0042, 0.5181, 0.6665], ["O", 0.8826, 0.5704, 0.7116], ["O", 0.7896, 0.4306, 0.8989], ["O", 0.0297, 0.9547, 0.7199], ["Hf", 0.9664, 0.1626, 0.9295], ["O", 0.3147, 0.1658, 0.9605], ["Hf", 0.2875, 0.8747, 0.8615], ["O", 0.4913, 0.999, 0.6655], ["Hf", 0.064, 0.8552, 0.7958], ["O", 0.1751, 0.765, 0.7198], ["O", 0.671, 0.8338, 0.7797], ["O", 0.653, 0.8327, 0.6664], ["Hf", 0.1496, 0.9733, 0.929], ["Be", 0.1412, 0.0709, 0.7499], ["O", 0.1675, 0.6506, 0.853], ["O", 0.6285, 0.5139, 0.7859], ["O", 0.6544, 0.5744, 0.9159], ["Be", 0.4821, 0.356, 0.7707], ["O", 0.0301, 0.3281, 0.7906], ["Be", 0.853, 0.5082, 0.6779], ["O", 0.0915, 0.8462, 0.8427], ["O", 0.5735, 0.2613, 0.8513], ["O", 0.0057, 0.993, 0.6647], ["O", 0.1259, 0.1031, 0.8495], ["O", 0.3071, 0.47, 0.9016], ["Hf", 0.4495, 0.8143, 0.9361], ["O", 0.5014, 0.4848, 0.964], ["O", 0.2985, 0.7422, 0.9033], ["O", 0.0182, 0.3713, 0.9163], ["Hf", 0.6956, 0.9796, 0.8776], ["O", 0.6924, 0.3632, 0.6664], ["O", 0.1531, 0.1725, 0.913], ["Hf", 0.2007, 0.5861, 0.7074], ["O", 0.5232, 0.8201, 0.721], ["O", 0.8203, 0.4321, 0.7705], ["Be", 0.3039, 0.9346, 0.7409], ["O", 0.6574, 0.8245, 0.9633], ["O", 0.1839, 0.2166, 0.7289], ["Be", 0.6615, 0.5143, 0.9497], ["O", 0.0757, 0.6679, 0.796], ["O", 0.7033, 0.543, 0.8411], ["O", 0.2316, 0.9966, 0.7658], ["O", 0.9069, 0.4473, 0.8314], ["O", 0.1841, 0.8631, 0.6643], ["O", 0.7043, 0.1781, 0.8193], ["Hf", 0.021, 0.7872, 0.698], ["O", 0.9101, 0.744, 0.7613], ["O", 0.8001, 0.6602, 0.9633], ["O", 0.8419, 0.1781, 0.9637]]}, "definitions": "The barrier for holes is the channel's valence edge less the insulator's, and that for electrons is the insulator's conduction edge less the channel's. By our own rule, the glass's valence edge passes over one filled level for every 20 anions, which in oxides usually puts it 0.2 to 0.7 eV under the highest, and with nitrogen can put it further. Its conduction edge passes over up to as many empty levels that are spread over fewer than ten atoms.", "run_times": ["r²SCAN and HSE06 on the channel's crystal (8 atoms): 8 s on 16 vCPUs (Intel Xeon).", "melt, quench and vibrations of the glass with PET-MAD, 6 runs (108 atoms): 2,581 to 4,138 s each on 4 vCPUs (AMD EPYC).", "r²SCAN relaxation of the glass in the DFT code, 6 runs (108 atoms): 266 to 972 s each on 16 vCPUs (Intel Xeon).", "levels of the glass in the DFT code, once with HSE06 and twice with dielectric-dependent PBE0, 6 runs (108 atoms): 531 to 911 s each on 16 vCPUs (Intel Xeon).", "melt and quench of the insulator on the channel with PET-MAD, 10 runs (280 atoms): 1,259 to 2,090 s each on 16 vCPUs (AMD EPYC).", "r²SCAN relaxation of the stack in the DFT code, 10 runs (376 atoms): 280 to 562 s each on 16 vCPUs (Intel Xeon)."]}